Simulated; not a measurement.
{"material": "amorphous SiO₂/largely crystalline HfO₂ with an oxide layer of 50% Ag and 50% Ba", "family": "dipole layers between amorphous silica and largely crystalline hafnia", "design": {"dopant": "Ag", "codopant": "Ba", "share": 50}, "added_cations_1e14_per_cm2": {"Ag": 3.63, "Ba": 3.63}, "method": "Learned potentials made this structure. NEP89 quenched the two films, and PET-MAD relaxed them, and then, with every mass set to 25 u, melted the middle of the stack at 5000 K, held it at 3200 K for 4.5 ps, cooled it to 1400 K in 9 ps and then to 100 K, and relaxed it. r²SCAN at 500 eV (PAW, Γ point, dipole correction) then relaxed it for up to 12 steps, towards 0.12 eV/Å. Atoms tagged 0 stayed where the potentials put them, and those tagged 2 moved as one body. The undoped stacks' and crystalline oxides' values were calculated beforehand in the DFT code, with the same PAW files. A threshold shift is the vacuum step of a blank, which is the same stack with a layer of HfO₂, less this stack's.", "check_against_measurements": "This method missed its check: for six elements, differences between mean shifts were 0.32 V off, where 0.25 was allowed and predicting no change gives 0.44. That supports a large change's direction, and not its size. The other quantities are unchecked. No measured shift was compared for Ag. No measured shift was compared for Ba.", "limits": "There is no silicon channel, gate metal or fixed charge, and the layer was put at the interface by hand. The potentials have no explicit long-range electrostatics. PET-MAD's energies favour large dipoles more than r²SCAN's do, so it probably exaggerates differences between layers. The slab's free faces can set its gap. The melt's height is fixed by an assumed volume for each oxide, which the added thickness mostly repeats.", "note": "This is one small glass. Its step scatters from glass to glass by 0.6 to 1.2 V, depending on the layer, so only the mean of many is a prediction. A state's shares are as the DFT code divides it among the atoms, and another division would give other shares.", "zero_of_the_shifts": "The blank only adds HfO₂ to HfO₂, which should shift nothing, yet its vacuum step lies 0.26 ± 0.05 V from that of the stack with no layer, for an unknown cause. So the zero of these shifts is unsure by about that much, and those from the blank were mostly more negative than the measured ones.", "threshold_shift_of_all_cells_V": {"mean": -1.157, "standard_error": 0.089, "cells": 121, "mean_from_the_stack_with_no_layer": -0.899}, "r2SCAN": {"vacuum_step_hafnia_less_silica_eV": -0.471, "slab_gap_eV": 3.19, "highest_filled_state_shares": {"Si": 0.02, "O": 0.42, "Hf": 0.01, "Ag": 0.55, "Ba": 0.0}, "lowest_empty_state_shares": {"Si": 0.06, "O": 0.55, "Hf": 0.07, "Ag": 0.26, "Ba": 0.06}, "threshold_shift_V": -1.361, "largest_force_left_eV_per_angstrom": 0.1, "dopants": {"Ag": {"effective_coordination_number": 3.07, "oxygen_bond_angstrom": 2.285, "share_of_its_oxygens_on_Si": 0.5, "share_of_its_oxygens_on_Hf": 0.83}, "Ba": {"effective_coordination_number": 6.13, "oxygen_bond_angstrom": 2.761, "share_of_its_oxygens_on_Si": 0.63, "share_of_its_oxygens_on_Hf": 0.63}}, "Si_O_Si_bridges": 41, "oxygens_on_one_Si": 14, "O_O_bonds": 0}, "structure_from_the_learned_potentials": {"cell_angstrom": [10.5, 10.5, 29.0], "elements": "Si O O O O Si O Si O O O O O O O O Si O O O O Si Si O Si Si Si Si O O O O O O O O O Si O O O Si Si O O O Si O Si Si Si Si O O Si O O O O O O O Si Si O O Si Si O Si O O Hf O O O Hf O O Hf O Hf Hf Hf O O O Hf Hf Hf O O O O O O O O O O O Hf O Hf Hf O O O Hf Hf O Hf O Hf O O O O O Hf Hf O O O O O Hf O O O O Hf Hf O Hf O O O O O O O Hf Hf Ag Ba O O Ba O Ag Ba Ag Ag O Ba O O", "tags": "11111001100110100000000001110111011111111100100110011011011010110000000121211111112121121212121212212222112111111121222221222111221221112222122211111111111111", "positions_angstrom": [[2.676, 10.258, 11.06], [5.786, 3.739, 10.939], [7.026, 9.933, 12.408], [2.998, 8.894, 11.774], [2.172, 0.939, 12.086], [8.188, 0.898, 6.749], [1.486, 5.811, 5.1], [3.34, 3.337, 14.23], [1.387, 5.757, 12.27], [5.612, 6.841, 7.097], [10.018, 4.666, 8.36], [8.349, 3.418, 10.258], [8.219, 5.942, 15.461], [2.063, 1.444, 7.72], [8.679, 9.122, 10.389], [3.98, 1.221, 5.772], [5.26, 0.381, 6.342], [0.76, 6.857, 7.416], [5.217, 0.581, 7.943], [10.128, 4.132, 5.853], [8.543, 2.496, 7.076], [6.962, 6.324, 7.895], [1.515, 7.2, 6.01], [6.756, 0.891, 5.937], [4.861, 9.972, 9.051], [2.281, 5.33, 11.045], [9.498, 2.268, 10.521], [9.981, 10.374, 14.257], [9.312, 0.175, 5.775], [4.384, 3.849, 13.081], [0.233, 7.174, 15.492], [3.925, 5.814, 11.262], [3.102, 7.544, 6.223], [2.884, 3.751, 10.918], [4.171, 2.13, 14.941], [9.609, 9.497, 12.856], [6.238, 9.35, 9.658], [1.077, 1.989, 12.652], [1.548, 10.317, 9.882], [10.274, 1.651, 9.213], [6.687, 5.467, 9.256], [2.216, 4.084, 16.872], [1.259, 4.335, 5.814], [4.125, 8.691, 8.358], [1.614, 5.771, 9.652], [7.865, 5.227, 7.03], [2.407, 1.551, 6.09], [7.58, 5.568, 11.753], [6.59, 5.887, 15.563], [0.943, 5.465, 8.237], [9.067, 4.085, 7.109], [7.744, 9.155, 9.053], [5.844, 6.98, 14.55], [0.387, 9.993, 7.639], [8.474, 10.011, 11.761], [10.498, 1.312, 13.651], [1.448, 0.438, 5.394], [8.708, 1.088, 11.335], [6.003, 4.067, 18.157], [7.754, 7.709, 8.328], [0.184, 2.782, 11.528], [8.077, 10.421, 8.094], [7.195, 4.599, 10.566], [4.35, 4.221, 11.498], [0.643, 8.482, 5.457], [5.111, 9.277, 6.018], [0.287, 9.986, 6.016], [4.492, 8.036, 6.901], [2.027, 2.975, 5.356], [0.948, 0.635, 8.641], [1.867, 4.512, 7.317], [1.906, 3.02, 13.575], [8.468, 9.789, 22.361], [8.853, 4.758, 18.074], [4.588, 9.782, 23.847], [3.03, 4.366, 15.45], [9.239, 1.002, 19.609], [3.182, 8.255, 15.233], [7.134, 0.879, 18.853], [1.597, 8.42, 16.509], [6.034, 6.056, 19.794], [4.11, 8.102, 19.651], [0.634, 1.028, 23.458], [2.39, 1.122, 18.684], [7.353, 1.04, 22.078], [8.534, 6.226, 20.28], [6.059, 9.597, 16.331], [5.885, 1.035, 23.472], [9.663, 6.381, 16.986], [3.226, 6.274, 22.367], [3.341, 9.937, 20.114], [1.779, 9.776, 23.886], [6.015, 4.375, 15.352], [4.588, 6.277, 23.849], [3.322, 6.228, 20.24], [1.78, 6.273, 23.886], [4.475, 1.562, 18.145], [7.033, 6.289, 23.9], [1.783, 2.774, 23.885], [0.705, 7.357, 18.005], [4.638, 4.533, 21.884], [0.636, 8.026, 23.463], [4.634, 1.03, 21.886], [0.635, 4.526, 23.462], [5.459, 1.268, 19.85], [1.892, 10.142, 17.538], [4.591, 2.785, 23.841], [6.003, 3.069, 20.313], [5.243, 3.062, 16.674], [7.564, 7.891, 19.552], [8.664, 2.87, 20.213], [4.942, 8.022, 16.215], [4.074, 0.178, 10.267], [7.508, 4.523, 19.532], [9.881, 1.04, 21.874], [3.359, 4.53, 17.953], [9.885, 8.034, 21.879], [4.638, 8.025, 21.889], [9.838, 9.789, 23.832], [5.885, 4.536, 23.474], [8.471, 6.289, 22.367], [3.569, 7.964, 17.758], [7.356, 8.037, 22.081], [7.034, 2.787, 23.894], [7.031, 9.787, 23.891], [8.596, 9.616, 20.24], [4.506, 4.556, 19.676], [5.864, 8.915, 19.382], [2.107, 1.026, 22.07], [9.839, 6.284, 23.84], [9.399, 0.721, 17.646], [8.469, 2.79, 22.363], [3.224, 9.776, 22.368], [2.023, 2.49, 17.167], [7.576, 0.275, 16.841], [0.677, 1.585, 19.525], [9.883, 4.537, 21.878], [2.112, 8.024, 22.077], [7.356, 4.542, 22.083], [2.108, 4.525, 22.072], [3.307, 2.817, 20.211], [9.841, 2.785, 23.834], [5.887, 8.033, 23.476], [3.224, 2.777, 22.364], [9.684, 2.861, 17.077], [5.45, 7.853, 12.118], [8.439, 7.823, 17.829], [8.584, 0.148, 15.024], [0.736, 4.352, 19.717], [6.012, 6.515, 16.962], [0.348, 8.005, 19.945], [9.573, 6.492, 13.2], [2.575, 0.575, 15.388], [2.253, 7.499, 13.408], [6.753, 1.916, 16.172], [6.578, 1.727, 13.537], [0.689, 9.74, 15.09], [0.766, 4.763, 16.962]]}, "structure_after_r2SCAN": {"cell_angstrom": [10.5, 10.5, 29.0], "elements": "Si O O O O Si O Si O O O O O O O O Si O O O O Si Si O Si Si Si Si O O O O O O O O O Si O O O Si Si O O O Si O Si Si Si Si O O Si O O O O O O O Si Si O O Si Si O Si O O Hf O O O Hf O O Hf O Hf Hf Hf O O O Hf Hf Hf O O O O O O O O O O O Hf O Hf Hf O O O Hf Hf O Hf O Hf O O O O O Hf Hf O O O O O Hf O O O O Hf Hf O Hf O O O O O O O Hf Hf Ag Ba O O Ba O Ag Ba Ag Ag O Ba O O", "tags": "11111001100110100000000001110111011111111100100110011011011010110000000121211111112121121212121212212222112111111121222221222111221221112222122211111111111111", "positions_angstrom": [[2.654, 10.212, 11.06], [5.832, 3.694, 10.819], [7.09, 9.94, 12.426], [2.927, 8.848, 11.787], [2.199, 0.926, 12.065], [8.188, 0.898, 6.749], [1.486, 5.811, 5.1], [3.495, 3.221, 14.117], [1.436, 5.686, 12.223], [5.612, 6.841, 7.097], [10.018, 4.666, 8.36], [8.392, 3.399, 10.193], [8.373, 5.815, 15.315], [2.063, 1.444, 7.72], [8.698, 9.122, 10.375], [3.98, 1.221, 5.772], [5.26, 0.381, 6.342], [0.76, 6.857, 7.416], [5.217, 0.581, 7.943], [10.128, 4.132, 5.853], [8.543, 2.496, 7.076], [6.962, 6.324, 7.895], [1.515, 7.2, 6.01], [6.756, 0.891, 5.937], [4.861, 9.972, 9.051], [2.343, 5.303, 10.993], [9.539, 2.27, 10.506], [10.101, 10.347, 14.204], [9.312, 0.175, 5.775], [4.48, 3.813, 12.965], [0.384, 7.073, 15.342], [3.982, 5.794, 11.19], [3.102, 7.544, 6.223], [2.942, 3.732, 10.82], [4.337, 1.979, 14.732], [9.714, 9.523, 12.778], [6.242, 9.359, 9.654], [1.131, 1.992, 12.639], [1.534, 10.306, 9.875], [10.292, 1.666, 9.184], [6.715, 5.476, 9.252], [2.428, 3.946, 16.776], [1.259, 4.335, 5.814], [4.125, 8.691, 8.358], [1.638, 5.78, 9.629], [7.865, 5.227, 7.03], [2.407, 1.551, 6.09], [7.645, 5.476, 11.743], [6.74, 5.723, 15.41], [0.943, 5.465, 8.237], [9.067, 4.085, 7.109], [7.747, 9.155, 9.056], [5.991, 6.838, 14.426], [0.387, 9.993, 7.639], [8.517, 10.021, 11.748], [10.559, 1.332, 13.658], [1.448, 0.438, 5.394], [8.749, 1.095, 11.313], [6.208, 3.898, 18.024], [7.754, 7.709, 8.328], [0.224, 2.779, 11.515], [8.077, 10.421, 8.094], [7.237, 4.566, 10.525], [4.413, 4.194, 11.395], [0.643, 8.482, 5.457], [5.111, 9.277, 6.018], [0.287, 9.986, 6.016], [4.492, 8.036, 6.901], [2.027, 2.975, 5.356], [0.948, 0.635, 8.641], [1.867, 4.512, 7.317], [2.008, 3.011, 13.534], [8.692, 9.626, 22.244], [9.089, 4.571, 17.917], [4.811, 9.619, 23.73], [3.324, 4.215, 15.399], [9.42, 0.832, 19.491], [3.389, 8.226, 15.088], [7.302, 0.736, 18.789], [1.753, 8.312, 16.372], [6.282, 5.87, 19.683], [4.265, 7.964, 19.524], [0.857, 0.864, 23.341], [2.588, 0.971, 18.559], [7.576, 0.877, 21.961], [8.77, 6.039, 20.158], [6.256, 9.393, 16.284], [6.108, 0.872, 23.355], [9.832, 6.222, 16.831], [3.449, 6.11, 22.25], [3.543, 9.818, 19.976], [2.002, 9.612, 23.769], [6.219, 4.193, 15.178], [4.811, 6.114, 23.732], [3.544, 6.072, 20.126], [2.003, 6.109, 23.769], [4.662, 1.425, 18.005], [7.256, 6.126, 23.783], [2.006, 2.611, 23.768], [0.858, 7.239, 17.852], [4.861, 4.369, 21.767], [0.859, 7.862, 23.346], [4.857, 0.867, 21.769], [0.858, 4.362, 23.344], [5.61, 1.175, 19.748], [2.087, 10.016, 17.394], [4.814, 2.621, 23.724], [6.237, 2.939, 20.197], [5.333, 2.963, 16.573], [7.757, 7.696, 19.454], [8.889, 2.715, 20.086], [5.111, 7.854, 16.132], [4.059, 0.134, 10.273], [7.747, 4.341, 19.38], [10.104, 0.876, 21.757], [3.562, 4.362, 17.874], [10.108, 7.871, 21.762], [4.861, 7.862, 21.772], [10.061, 9.626, 23.715], [6.108, 4.372, 23.357], [8.694, 6.125, 22.25], [3.713, 7.785, 17.636], [7.579, 7.874, 21.964], [7.257, 2.623, 23.777], [7.254, 9.623, 23.774], [8.795, 9.441, 20.115], [4.746, 4.424, 19.58], [6.039, 8.67, 19.207], [2.33, 0.862, 21.953], [10.062, 6.12, 23.723], [9.548, 0.519, 17.547], [8.692, 2.626, 22.246], [3.447, 9.613, 22.252], [2.25, 2.347, 17.017], [7.682, 0.17, 16.77], [0.864, 1.462, 19.358], [10.106, 4.374, 21.761], [2.335, 7.861, 21.96], [7.579, 4.379, 21.966], [2.331, 4.362, 21.955], [3.578, 2.606, 20.09], [10.064, 2.622, 23.717], [6.11, 7.869, 23.359], [3.447, 2.614, 22.246], [9.971, 2.639, 16.908], [5.375, 7.96, 12.176], [8.602, 7.595, 17.727], [8.708, 0.068, 14.976], [0.919, 4.222, 19.594], [6.144, 6.302, 16.818], [0.508, 7.848, 19.8], [9.607, 6.609, 13.071], [2.84, 0.364, 15.171], [2.38, 7.164, 13.505], [6.827, 1.78, 16.091], [6.841, 1.927, 13.499], [0.821, 9.67, 14.982], [0.995, 4.649, 16.811]]}, "run_times": ["melt and quench of 2 cells with the learned potential PET-MAD, 64 runs (158 atoms): 1,926 to 5,491 s each on 4 vCPUs (AMD EPYC, Intel Xeon).", "r²SCAN relaxation, 122 runs (158 atoms): 113 to 1,238 s each on 16 vCPUs (AMD EPYC, Intel Xeon).", "HSE06 single point, 3 runs (158 atoms): 436 to 869 s each on 16 vCPUs (AMD EPYC, Intel Xeon)."]}